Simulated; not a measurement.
{"formula": "CaFe0.75Mg0.25Si2O6", "space_group": "C2/c", "property": "random alloy", "of": {"alloy": "CaFe1-xMgxSi2O6", "x": 0.25}, "method": {"name": "r²SCAN+U (U = 2.5 eV on Fe) on a special quasirandom cell of 120 atoms, at 0 K and without the entropy of mixing; the gap is HSE06's without spin–orbit coupling, from that cell's highest filled level to its lowest empty one", "program": "The DFT code, and icet 4.0 for the arrangement", "known_error": "In our tests on 44 magnetic insulators of 3d metals, HSE06 missed the measured gap, mostly an edge of absorption, by 0.7 eV on average, and was usually too wide."}, "notes": ["The gap is that of one small arrangement, whose outermost levels may lie on a few atoms, so it can differ in a larger cell.", "In our tests two codes' mixing energies differed by up to 1.3 meV per atom, which here would be 0.07 eV in the interaction parameter.", "r²SCAN+U can choose the wrong magnetic order for an end member, or give one to a crystal that really has none.", "The cell holds only 3 Mg atoms, so it is a rough stand-in for a random alloy.", "The distances are means over each shared site's 6 nearest atoms."], "structure": {"cell": {"a": 9.843, "b": 8.981, "c": 5.26, "beta": 105.08}, "sites": [["Ca", "4e", 0, 0.2001, 0.25], [{"Fe": 0.75, "Mg": 0.25}, "4e", 0, 0.5918, 0.25], ["Si", "8f", 0.2123, 0.0929, 0.7657], ["O", "8f", 0.1191, 0.4098, 0.1516], ["O", "8f", 0.1371, 0.2478, 0.6759], ["O", "8f", 0.1497, 0.0188, 0.0035]], "relaxed_in": "r²SCAN+U", "starting_structure": "one between the relaxed CaFeSi2O6 and CaMgSi2O6, both begun in the structure of CaFeSi2O6, which is a measured one from the Crystallography Open Database"}, "values": {"band_gap_eV": 3.77, "mixing_energy_meV_per_atom": 0.3, "interaction_parameter_eV_per_shared_site": 0.016, "formation_energy_eV_per_atom": -3.018, "net_spin_moment_μB_per_atom": null, "mean_sizes_of_spin_moments_in_atomic_spheres_μB": {"Fe": 3.45}, "density_g_per_cm3": 3.55, "volume_Å3_per_atom": 11.23, "volume_above_vegards_law_percent": 0.0, "mean_nearest_neighbour_distances_Å": {"Fe–O": 2.13, "Mg–O": 2.09}}, "ground_state": {"method": "r²SCAN+U", "program": "dft", "energy_above_hull_meV_per_atom": 0}, "notes_on_the_results": {"notes": ["The cell's spins were started in the antiferromagnetic order that was found for CaFeSi2O6, with its ions' orbitals filled as in the end members. No other start was tried, so a lower state may exist, and a real alloy's spins may be disordered. The mixing energy is taken from each end member's own lowest state, which for CaMgSi2O6 has no moments.", "The cell's net moment of 0.03 μB per atom doesn't count as a value, since it depends on how this one arrangement shares the atoms between the two directions of spin.", "The structure is the supercell's average, in CaFeSi2O6's symmetry, and the atoms lie up to 0.08 Å from its sites. A learned potential took the relaxation's first steps, and DFT finished it.", "The formation energy is relative to fcc Ca, hcp Mg, Fe's fitted energy, diamond Si and O₂'s fitted energy."]}, "run_times": {"this_property": ["r²SCAN+U single point, 9 runs: from 10 s (20 atoms, 48 k-points, light settings) to 21 s (20 atoms, 48 k-points, spin-polarised, light settings) on 4 vCPUs (AMD EPYC), summing to 2.5 min.", "r²SCAN+U single point, 12 runs (spin-polarised): from 7 s (20 atoms, 64 k-points, light settings) to 27 s (40 atoms, 90 k-points) on 16 vCPUs (AMD EPYC), summing to 2.4 min.", "r²SCAN+U search for the lowest filling of the orbitals, 2 runs (spin-polarised, light settings): 19 s (40 atoms, 6 k-points) and 36 s (20 atoms, 12 k-points) on 4 vCPUs (AMD EPYC).", "r²SCAN+U relaxation (20 atoms, 45 k-points, spin-polarised, 6 steps): 10 s on 16 vCPUs (AMD EPYC).", "r²SCAN+U single point with band energies, 2 runs (40 atoms, 90 k-points, spin-polarised): 35 s (bands at 25 k-points) and 73 s (bands at 81 k-points) on 16 vCPUs (AMD EPYC).", "The learned potential PET-MAD, first guess at the structure, which DFT may not use (20 atoms): 15 s on 4 vCPUs (Intel Xeon).", "r²SCAN single point (20 atoms, 45 k-points, spin-polarised): 16 s on 4 vCPUs (Intel Xeon).", "r²SCAN single point (20 atoms, 168 k-points): 7 s on 16 vCPUs (AMD EPYC).", "r²SCAN relaxation (20 atoms, 45 k-points, 5 steps): 7 s on 16 vCPUs (AMD EPYC).", "r²SCAN single point with band energies, 2 runs (20 atoms, 168 k-points): 9 s (bands at 6 k-points) and 14 s (bands at 105 k-points) on 16 vCPUs (AMD EPYC).", "The learned potential PET-OMat, relaxations of the shaken end members, with the choice of their supercell (120 atoms): 70 s on 4 vCPUs (Intel Xeon).", "icet and the learned potential PET-OMat, search for a special quasirandom structure, and its relaxation to start DFT from (120 atoms): 43 s on 4 vCPUs (Intel Xeon).", "r²SCAN+U relaxation, unconverged (120 atoms, 12 k-points, spin-polarised, 6 steps): 9.0 min on 16 vCPUs (AMD EPYC).", "r²SCAN+U relaxation (120 atoms, 12 k-points, spin-polarised, 3 steps): 3.8 min on 16 vCPUs (AMD EPYC).", "r²SCAN+U single point (120 atoms, 36 k-points, spin-polarised): 8.7 min on 16 vCPUs (AMD EPYC).", "r²SCAN+U single point with band energies, 2 runs (120 atoms, 36 k-points, spin-polarised): 11 min (bands at 29 k-points) and 16 min (bands at 66 k-points) on 16 vCPUs (AMD EPYC).", "HSE06 single point with band energies, 2 runs (120 atoms, 4 k-points, bands at 1 k-point, spin-polarised): 3.7 to 5.5 min each on 32 vCPUs.", "PBEsol+U single point, 2 runs (120 atoms, 4 k-points, spin-polarised): 36 to 56 s each on 16 vCPUs (AMD EPYC).", "PBEsol+U search for the lowest filling of the orbitals (120 atoms, 4 k-points, spin-polarised, light settings): 4.0 min on 16 vCPUs (AMD EPYC).", "Together these used 21 vCPU-hours.", "Its runs, timed or not, include those on its pure end members."]}}